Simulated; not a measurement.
{"formula": "SrSnSi3O9", "space_group": "P-6c2", "property": "point defect", "of": {"defect": "Sb on Sn's site"}, "method": {"name": "r²SCAN supercell at one k-point, searched from several starting structures in PBEsol, relaxed in VASP, given its energies by single points in our DFT code, corrected for its size, and set against HSE06's band edges", "program": "VASP 6.6.1 for the supercells' structures, with our DFT code for their energies, our DFT code for the band edges and the permittivity, and pydefect 0.10.1 for the correction", "known_error": "Twenty donors' levels were 0.15 eV from measured ones on average, but the seven deeper than 0.1 eV were 0.4 off and the worst 1.4; formation energies were 0.5 eV off for Schottky and Frenkel pairs, nearly all in halides, and a like calculation of neutral oxygen vacancies was 0.8 eV off. All those tests but the oxygen vacancies' had VASP's energies for the supercells, and not our DFT code's. The cells weren't relaxed again in our DFT code, which would usually change the energies only slightly. A capture's relaxation and emission peak are more sensitive to that."}, "notes": ["Charges from +1 to −1 were calculated, in a supercell of 84 atoms whose images lie 9.9 Å apart. There, at one mean-value k-point, away from Γ, VASP relaxed ten defect structures with PBEsol, and then, with r²SCAN, the best at each charge that the defect held. A relaxation stops, often at its first step in the second functional, once it is predicted to gain under 4 meV more in the first or 8 meV in the second, and that gain is counted. One that runs out of steps may have up to 50 meV left. The size correction (after Kumagai and Oba) uses a static permittivity of 7.2 to 7.6 by axis.", "The remaining notes are on the crystal's structure and ground state.", "The gap in r²SCAN is typically 20 to 30% too narrow, by our tests."], "caution": "Some of these results are doubtful; see the notes after them.", "values": {"host_band_gap_eV": 5.73, "stable_charges": [1, -1], "transition_levels": [{"charges": "+1/-1", "above_valence_band_eV": 4.23, "below_conduction_band_eV": 1.5}], "formation_energy_with_fermi_level_at_valence_band_top_eV": {"+1": -2.96, "0": 1.48, "-1": 5.5}, "formation_energy_with_fermi_level_in_mid_gap_eV": -0.1, "growth_for_these_energies": {"favours_the_defect": "most", "chemical_potentials_from_elements_at_0_K_eV": {"Sb": -0.23, "Sn": -1.34}, "in_equilibrium_with": ["solid SiO₂ from the Materials Project", "solid SrSiO₃ from the Materials Project", "solid Sb₂Si₃O₉ from the Materials Project", "solid SrSb₂O₆ from the Materials Project"]}, "capture_of_a_carrier": {"charge_before": -1, "captures": "hole", "zero_phonon_line_eV": 4.02, "relaxation_energy_eV": 1.46, "mean_phonon_energy_meV": 71, "huang_rhys_factor": 20.7, "classical_barrier_to_nonradiative_capture_eV": 1.11, "emission_peak_if_radiative_eV": 2.56, "emission_width_at_300_K_eV": 0.81}}, "structure": {"cell": {"a": 6.614, "c": 9.902}, "sites": [["Sr", "2a", 0, 0, 0], ["Sn", "2c", "1/3", "2/3", 0], ["Si", "6k", 0.4379, 0.0497, 0.25], ["O", "6k", 0.4157, 0.2852, 0.25], ["O", "12l", 0.0873, 0.3969, 0.1135]], "relaxed_in": "r²SCAN", "starting_structure": "a guess, made by putting other elements into another crystal's structure, and relaxing or resizing it with learned potentials"}, "ground_state": {"method": "r²SCAN", "program": "our DFT code", "energy_above_hull_meV_per_atom": 0, "magnetic_order": "none"}, "notes_on_the_results": {"notes": ["Aligned by the mean electrostatic potential, HSE06's valence-band top lies 0.86 eV below r²SCAN's, and its conduction-band bottom 0.28 eV above r²SCAN's, whose gap is 4.59 eV with the supercell's settings. These values leave out spin–orbit coupling, which hardly changes the ground state's gap. Unless it is said below, a deep level stays put while those edges move, so its depth changes by that edge's shift.", "The formation energies and levels are from single points in our DFT code with r²SCAN, at the same k-point, on the structures that VASP relaxed: the perfect cell's and the defect's at charges of +1, 0 and −1. The elements' energies are our DFT code's too, as the chemical potentials are. The structures, the spins, the orbitals that decide which states count and the relaxation that follows a capture are VASP's. So are r²SCAN's own gap and band edges above, and the energy by which the perfect crystal traps a carrier, which therefore compares only roughly with the energies here.", "The level (+1/−1) takes more than one electron at once (negative U), and there the charge 0 lies 0.21 eV higher.", "At a charge of +1, it has 6 O at 1.97 Å, where Sn had 6 O at 2.05 Å. At a charge of −1, it has 6 O at 2.23 to 2.28 Å, where Sn had 6 O at 2.05 Å.", "At a charge of −1 the defect can capture a hole from the valence-band top, which frees 4.02 eV. The atoms then move, by 2.8 amu^½ Å in mass-weighted distance, and give 1.46 eV to phonons, so the emission peaks at 2.56 eV. Of that relaxation, 0.43 eV is the correction for the cell's size, mostly for the ions' polarisation beyond it. The motion and its forces are only those within the cell. By the forces that set off that motion, the phonons' mean energy is 71 meV, and so the Huang–Rhys factor is 21. That makes the band 0.76 eV wide at half its height in the cold, and 0.81 eV at 300 K. The two states' parabolas cross 1.1 eV up, which is the classical barrier to capture without light. Any error in HSE06's gap passes into these energies. This capture is at the level (0/−1), 4.02 eV above the valence-band top and 1.71 eV below the conduction-band bottom. That isn't among the levels above, since the state at a charge of 0 misses being stable by 0.21 eV where it comes nearest. In that state, with one unpaired electron and 35% of the atoms' spin on one Sb, it has 6 O at 2.11 Å, where Sn had 6 O at 2.05 Å. Stiff modes rule the phonons' mean energy, so the Huang–Rhys factor is a lower bound. The hole is taken from its band's edge, though by this method it first traps itself in this crystal, by 0.76 eV, which would lower the zero-phonon line by as much. In our tests in GaN, this method's emission peaks were 0.15 to 0.9 eV too low.", "O₂ is taken as no richer than at 1000 K and 1 bar, and all else is at 0 K. With the Fermi level less than 2.96 eV above the valence-band top, or less than 0.23 eV below the conduction-band bottom, its energy is below zero, so it would form until it had pushed the Fermi level back.", "Only the nearest neighbours are listed, so longer bonds may be left out. HSE06 often makes so wide a gap too narrow, by a few tenths of an eV or, in the widest, by over 2 eV, so levels may lie further from one edge or both than is given, and one just inside the true gap may be missed. The edges' error also passes into the formation energies of charged states, and of those with a shallow or localised carrier."]}, "run_times": {"this_property": ["Our DFT code, r²SCAN single point (28 atoms, 48 k-points): 28 s on 4 vCPUs (Intel Xeon).", "Our DFT code, HSE06 single point with band energies (28 atoms, 18 k-points, bands at 1 k-point): 35 s on 16 vCPUs (AMD EPYC).", "Our DFT code, r²SCAN single point with band energies (28 atoms, 75 k-points, bands at 4 k-points): 21 s on 4 vCPUs (Intel Xeon).", "Our DFT code, r²SCAN DFPT Γ-point phonons, permittivity and Born charges with their ground state (28 atoms, 48 k-points, further k-points of its own for the field's response): 81 s on 16 vCPUs (AMD EPYC).", "pydefect, finite-size charge corrections, 10 runs: 2 to 3 s each on 4 vCPUs (AMD EPYC), summing to 27 s.", "Our DFT code, r²SCAN single point, 4 runs (84 atoms, 1 k-point): from 24 s (charged cell) to 54 s on 4 vCPUs (Intel Xeon), summing to 2.5 min.", "Its runs, timed or not, include those on the perfect crystal, and any on an element, but not those behind its hull of competing phases."]}}